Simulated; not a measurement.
{"formula": "NaS2", "space_group": "I-42d", "property": "point defect", "of": {"defect": "Na vacancy", "site": ["Na", "8d", 0.2708, 0.25, 0.125]}, "method": {"name": "HSE06 supercell at one k-point, with the atoms held where r²SCAN left them after a search in PBEsol, and corrected for its size", "program": "VASP 6.6.1, with our DFT code for the band gap and the permittivities, and pydefect 0.10.1 for the correction", "known_error": "This sort of defect wasn't checked systematically, but donors' levels deeper than 0.1 eV were 0.3 eV from measured ones on average, and anion vacancies' 0.5 eV; it binds localised holes less deeply than our study in r²SCAN, by up to 2 eV in the widest gaps."}, "notes": ["The remaining notes are on the crystal's structure and ground state.", "The gap in r²SCAN is typically 20 to 30% too narrow, by our tests."], "caution": "Some of these results are doubtful; see the notes after them.", "values": {"host_band_gap_eV": 3.09, "stable_charges": [0, -1], "further_charges_may_be_stable": true, "transition_levels": [{"charges": "0/-1", "above_valence_band_eV": 0.66, "below_conduction_band_eV": 2.44}]}, "structure": {"cell": {"a": 9.622, "c": 11.714}, "sites": [["Na", "8c", 0, 0, 0.1747], ["Na", "8d", 0.2708, 0.25, 0.125], ["S", "16e", 0.0325, 0.2531, 0.2968], ["S", "16e", 0.1171, 0.6468, 0.6483]], "relaxed_in": "r²SCAN", "starting_structure": "a measured one from the Crystallography Open Database"}, "ground_state": {"method": "r²SCAN", "program": "our DFT code", "energy_above_hull_meV_per_atom": 0, "magnetic_order": "none"}, "notes_on_the_results": {"notes": ["Charges from +3 to −1 were calculated, in a supercell of 48 atoms whose images lie 9.6 Å apart. There, at one mean-value k-point, away from Γ, VASP relaxed 16 defect structures with PBEsol, and then, with r²SCAN, the best at each charge that the defect held. A relaxation stops, often at its first step in the second functional, once it is predicted to gain under 4 meV more in the first or 8 meV in the second, and that gain is counted. One that runs out of steps may have up to 50 meV left. The size correction (after Kumagai and Oba) uses a static permittivity of 8.0 to 8.7 by axis. Of two sites it is on the one that is lowest at a charge of +1, by 0.06 eV in PBEsol. Its other charges were started only there, and on another site its levels may differ.", "VASP then ran HSE06 on three of the defect's structures and on the perfect cell, with the atoms held. Those are the states that were stable in r²SCAN or might become so, and the hybrid hasn't tested any other charge. The valence-band top is the perfect cell's highest level, moved by r²SCAN's step from its k-point to the true top, and the gap of 3.1 eV is HSE06's by our DFT code.", "As the Fermi level rises through the gap, the defect's charge goes from 0 to −1. (0/−1) lies 0.66 eV above the valence-band top and 2.44 eV below the conduction-band bottom. No positive state was found to be stable in the gap (but no starting structure put a second hole into the first one's distortion).", "Counting from the valence-band top, the study from r²SCAN's energies, in the same gap, has (0/−1) at 1.09 eV. That study's energy at a charge of 0 isn't plain r²SCAN's, whose self-interaction tends to spread a carrier. The trapped hole's energy is taken from its orbital, as calculated in the same structure without that carrier.", "At a charge of 0, with one unpaired electron and 89% of the atoms' spin on four S, its 8 nearest S (at first 2.88 to 3.49 Å away) move about 0.05 Å outwards. At a charge of −1, its 8 nearest S (at first 2.88 to 3.49 Å away) move about 0.1 Å outwards.", "With self-interaction taken out, the study in r²SCAN traps a hole 1.09 eV from the valence-band top, at a charge of 0. Methods can differ by half an eV or more on such a carrier, even on one structure.", "HSE06 often makes so wide a gap too narrow, by a few tenths of an eV or, in the widest, by over 2 eV, so levels may lie further from one edge or both than is given, and one just inside the true gap may be missed."]}, "run_times": {"this_property": ["Our DFT code, r²SCAN single point (24 atoms, 16 k-points): 11 s on 4 vCPUs (Intel Xeon).", "Our DFT code, HSE06 single point with band energies (24 atoms, 16 k-points, bands at 5 k-points): 3.3 min on 16 vCPUs (Intel Xeon).", "Our DFT code, r²SCAN single point with band energies (24 atoms, 45 k-points, bands at 4 k-points): 13 s on 4 vCPUs (Intel Xeon).", "Our DFT code, r²SCAN DFPT Γ-point phonons, permittivity and Born charges with their ground state (24 atoms, 3×3×3 k-mesh, further k-points of its own for the field's response): 56 s on 16 vCPUs (Intel Xeon).", "pydefect, finite-size charge corrections, 33 runs: 2 to 5 s each on 4 vCPUs, summing to 84 s.", "Its runs, timed or not, include those on the perfect crystal, and the semilocal search for the defect's structures."]}}